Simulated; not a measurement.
{"formula": "LuAgSe2", "space_group": "P-3m1", "property": "effective masses", "method": {"name": "r²SCAN without spin–orbit coupling or phonons, as the bare bands' conductivity masses, averaged over each edge's carriers at 300 K", "program": "The DFT code and BoltzTraP2 26.3.1", "known_error": "In our tests against HSE06 with spin–orbit coupling, r²SCAN's mean masses were 8% off for the electrons of 12 semiconductors and 13% off for the holes of nine, which were mostly too light."}, "notes": ["A carrier's mass is the harmonic mean over directions.", "The distance to the next band is the least at one k-point, among the states within 0.1 eV of the edge.", "Spin–orbit coupling splits a degenerate valence top, and can make the holes' density-of-states mass lighter.", "Coordinates of k are in the reciprocal axes of the conventional cell.", "The remaining notes are on the crystal's structure and ground state.", "r²SCAN puts Cu's and Ag's filled d levels too high, so such a compound's gap is typically 0.6 to 1.1 eV too narrow, and can close."], "structure": {"cell": {"a": 4.01, "c": 6.676}, "sites": [["Ag", "1a", 0, 0, 0], ["Lu", "1b", 0, 0, 0.5], ["Se", "2d", "1/3", "2/3", 0.2605]], "relaxed_in": "r²SCAN", "starting_structure": "a calculated one from the Alexandria database"}, "values": {"electron_mass_mₑ": 0.62, "electron_masses_by_direction_mₑ": {"in the ab plane": 0.47, "along c": 1.7}, "electron_density_of_states_mass_mₑ": 3.0, "effective_density_of_conduction_states_at_300_K_per_cm3": 1.3e+20, "conduction_bottom_at": "near k = (0, 0.48, 0.43)", "distance_to_the_next_conduction_band_eV": 1.37, "hole_mass_mₑ": 0.42, "hole_masses_by_direction_mₑ": {"in the ab plane": 0.35, "along c": 0.67}, "hole_density_of_states_mass_mₑ": 0.79, "effective_density_of_valence_states_at_300_K_per_cm3": 1.8e+19, "valence_top_at": "A", "distance_to_the_next_valence_band_eV": 0.0}, "ground_state": {"method": "r²SCAN", "program": "dft", "energy_above_hull_meV_per_atom": 10, "magnetic_order": "none"}, "notes_on_the_results": {"notes": ["Two bands meet at the valence top, to within 5 meV."]}, "run_times": {"this_property": ["r²SCAN single point with band energies, 6 runs (4 atoms, 144 k-points): from 5 s (bands at 72 k-points) to 12 s (bands at 320 k-points) on 4 vCPUs (Intel Xeon), summing to 45 s.", "BoltzTraP2, band interpolation and Boltzmann transport (4 atoms, 3 bands, 569 irreducible k-points): 14 s on 4 vCPUs (AMD EPYC).", "Together these used 3.9 vCPU-minutes."]}}